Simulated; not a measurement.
{"formula": "RbCuMgSe2", "space_group": "Cmme", "property": "Bader charges", "method": {"name": "r²SCAN+rVV10, with Bader's analysis of the density", "program": "our DFT code", "known_error": "In our tests on over 100 crystals, our DFT code's and VASP's mean charges of an element differed by 0.01 e in the median, and by about 0.3 e at most, in perchlorates, where our DFT code's match a calculation with all the electrons."}, "notes": ["A Bader charge is not an oxidation state: in a salt it's usually smaller, and in an alloy it also counts how the atoms share the space.", "Our own script averages the atoms' charges, and gives any maximum of the density on a bond between two like atoms of a non-metal or metalloid to those atoms.", "The remaining notes are on the crystal's structure and ground state.", "r²SCAN+rVV10 puts Cu's and Ag's filled d levels too high, so such a compound's gap is typically 0.6 to 1.1 eV too narrow, and can close."], "structure": {"cell": {"a": 6.329, "b": 14.227, "c": 5.861}, "sites": [["Rb", "4g", 0, 0.25, 0.2308], ["Cu", "4c", 0, 0, 0], ["Mg", "4b", 0.25, 0, 0.5], ["Se", "8m", 0, 0.1109, 0.7241]], "relaxed_in": "r²SCAN+rVV10", "starting_structure": "a calculated one from the Alexandria database"}, "values": {"mean_charges_e": {"Rb": 0.82, "Cu": 0.22, "Mg": 1.64, "Se": -1.34}, "mean_basin_volumes_Å3": {"Rb": 28.5, "Cu": 19.4, "Mg": 6.4, "Se": 38.8}}, "ground_state": {"method": "r²SCAN+rVV10", "program": "our DFT code", "energy_above_hull_meV_per_atom": 39, "magnetic_order": "none"}, "run_times": {"this_property": ["Our DFT code, r²SCAN+rVV10 single point with Bader charges (10 atoms, 160 k-points): 46 s on 4 vCPUs (Intel Xeon)."]}}